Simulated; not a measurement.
{"formula": "Ba4MgSi2N6", "space_group": "Fddd", "property": "point defect", "of": {"defect": "Si vacancy"}, "method": {"name": "HSE06 supercell at one k-point, with the atoms held where r²SCAN left them after a search in PBEsol, and corrected for its size", "program": "VASP 6.6.1, with our DFT code for the band gap and the permittivities, and pydefect 0.10.1 for the correction", "known_error": "This sort of defect wasn't checked systematically, but donors' levels deeper than 0.1 eV were 0.3 eV from measured ones on average, and anion vacancies' 0.5 eV."}, "notes": ["Charges from +2 to −4 were calculated, in a supercell of 78 atoms whose images lie 11.4 Å apart. There, at one mean-value k-point, away from Γ, VASP relaxed 51 defect structures with PBEsol, and then, with r²SCAN, the best at each charge that the defect held. A relaxation stops, often at its first step in the second functional, once it is predicted to gain under 4 meV more in the first or 8 meV in the second, and that gain is counted. One that runs out of steps may have up to 50 meV left. The size correction (after Kumagai and Oba) uses a static permittivity of 19 to 26 by axis.", "At a charge of −2 or above, the vacancy's holes can bond the anions around it in many ways. So further starting structures brought those anions together, or moved one towards the empty site. The most promising new structures, if any, were also relaxed in r²SCAN, and count where it finds them clearly lower. A still lower one isn't ruled out.", "Only the nearest neighbours are listed, so longer bonds may be left out.", "The remaining notes are on the crystal's structure and ground state.", "The gap in r²SCAN is typically 20 to 30% too narrow, by our tests."], "caution": "Some of these results are doubtful; see the notes after them.", "structure": {"origin_choice": 2, "cell": {"a": 7.89, "b": 11.363, "c": 20.414}, "sites": [["Ba", "16g", 0.125, 0.125, 0.2938], ["Ba", "16g", 0.125, 0.125, 0.4749], ["Mg", "8a", 0.125, 0.125, 0.125], ["Si", "16e", 0.4671, 0.125, 0.125], ["N", "16f", 0.125, 0.5099, 0.125], ["N", "32h", 0.0855, 0.3705, 0.4431]], "relaxed_in": "r²SCAN", "starting_structure": "a calculated one from the Materials Project"}, "values": {"host_band_gap_eV": 2.56, "stable_charges": null, "transition_levels": [{"charges": "+2/+1", "above_valence_band_eV": 1.77, "below_conduction_band_eV": 0.78}, {"charges": "+1/0", "above_valence_band_eV": 1.84, "below_conduction_band_eV": 0.71}, {"charges": "0/-1", "above_valence_band_eV": 1.86, "below_conduction_band_eV": 0.69}, {"charges": "-1/-3", "above_valence_band_eV": null, "below_conduction_band_eV": null}, {"charges": "-3/-4", "above_valence_band_eV": null, "below_conduction_band_eV": null}]}, "ground_state": {"method": "r²SCAN", "program": "our DFT code", "energy_above_hull_meV_per_atom": 0, "magnetic_order": "none"}, "notes_on_the_results": {"notes": ["VASP then ran HSE06 on eight of the defect's structures and on the perfect cell, with the atoms held. Those are the states that were stable in r²SCAN or might become so, and the hybrid hasn't tested any other charge. The valence-band top is the perfect cell's highest level, moved by r²SCAN's step from its k-point to the true top, and the gap of 2.6 eV is HSE06's by our DFT code.", "The study in r²SCAN has these doubts. The closed shell at a charge of −2 came out unstable beside a stable open one, from whose structure it wasn't started. So a lower form or spin of it may have been missed, and its energy and levels aren't settled. The hybrid ran only on its structures, so a level beside a charge of −2 isn't settled here either.", "A hybrid can put a charge's structures and spins in another order than r²SCAN does, and tends to favour bonds between anions. So any other one that r²SCAN had relaxed was to be repeated too, if by r²SCAN's differences of energy it would come within 0.2 eV of being stable in HSE06, or within 0.8 eV where it has more such bonds than r²SCAN's choice. That added three runs, at a charge of 0 and −1. For the charge of −1, another structure lies 0.14 eV below the first one that HSE06 ran, and takes its place. r²SCAN had put it about as low as its own choice.", "As the Fermi level rises through the gap, the defect's charge seems to go from +2 to +1, then 0, then −1, then −3, then −4. (+2/+1) lies 1.77 eV above the valence-band top and 0.78 eV below the conduction-band bottom. (+1/0) lies 1.84 eV above the valence-band top and 0.71 eV below the conduction-band bottom. (0/−1) lies 1.86 eV above the valence-band top and 0.69 eV below the conduction-band bottom. (−1/−3) isn't settled, and came out 2.02 eV above the valence-band top and 0.54 eV below the conduction-band bottom. It takes more than one electron at once (negative U), and there the charge −2 lies 0.24 eV higher.", "At a charge of −4, its 4 nearest N (at first 1.74 to 1.81 Å away) move about 0.45 Å outwards. At a charge of −3, with one unpaired electron and 82% of the atoms' spin on two N, its 4 nearest N (at first 1.74 to 1.81 Å away) move about 0.35 Å outwards. At a charge of −1, with one unpaired electron and 80% of the atoms' spin on two N, its 4 nearest N (at first 1.74 to 1.81 Å away) move by up to 0.6 Å outwards and 0.4 Å inwards, and two N have formed a bond of 1.34 Å. At a charge of 0, one N atom nearby moves 1.5 Å, into the empty site, and then has 2 N at 1.45 to 1.48 Å. At a charge of +1, with one unpaired electron and 67% of the atoms' spin on two N, one N atom nearby moves 1.5 Å towards the site, and then has 2 N at 1.40 Å. At a charge of +2, one N atom nearby moves 2.0 Å, into the empty site, and then has 2 N at 1.32 Å.", "At a charge of +2, HSE06 leaves a force of 0.7 eV/Å, net of any in the perfect cell, on an atom, so that state might gain up to some tenths of an eV by relaxing.", "The charges +1 and 0 are stable by 0.04 eV at most, which is within this method's error, so they may not all be stable. HSE06 often makes so wide a gap too narrow, by a few tenths of an eV or, in the widest, by over 2 eV, so levels may lie further from one edge or both than is given, and one just inside the true gap may be missed.", "Separate calculations, on this crystal or similar ones, suggest that, at a charge of −3 or −4, the vacancy may have a lower structure than this search found, in which an atom of another element has left its own site for the empty one. So the values that this is estimated to change most aren't given, and others may be off by some tenths of an eV. The other values and notes are for the structures that were found, which may persist behind a barrier that wasn't calculated."]}, "run_times": {"this_property": ["Our DFT code, r²SCAN single point (26 atoms, 24 k-points): 19 s on 4 vCPUs (AMD EPYC).", "Our DFT code, HSE06 single point with band energies (26 atoms, 24 k-points, bands at 3 k-points): 3.1 min on 16 vCPUs (AMD EPYC).", "Our DFT code, r²SCAN single point with band energies (26 atoms, 63 k-points, bands at 4 k-points): 8 s on 16 vCPUs (AMD EPYC).", "Our DFT code, r²SCAN DFPT Γ-point phonons, permittivity and Born charges with their ground state (26 atoms, 45 k-points, further k-points of its own for the field's response): 74 s on 16 vCPUs (AMD EPYC).", "pydefect, finite-size charge corrections, 65 runs: 2 to 9 s each on 4 vCPUs, summing to 3.2 min.", "Its runs, timed or not, include those on the perfect crystal, and the semilocal search for the defect's structures."]}}